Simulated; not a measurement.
{"formula": "C6H6NO6P", "space_group": "P2_1", "property": "effective masses", "method": {"name": "r²SCAN+rVV10 without spin–orbit coupling or phonons, as the bare bands' conductivity masses, averaged over each edge's carriers at 300 K", "program": "The DFT code and BoltzTraP2 26.3.1", "known_error": "We have no test on crystals of molecules or on bands as narrow as its electrons', whose masses depend strongly on the functional, and whose real carriers often hop as small polarons."}, "notes": ["A carrier's mass is the harmonic mean over directions.", "The distance to the next band is the least at one k-point, among the states within 0.1 eV of the edge.", "Values are capped at 50 mₑ. A heavier mass is only rough, and the interpolation's noise can make it far too light.", "Coordinates of k are in the reciprocal axes of the conventional cell.", "The remaining notes are on the crystal's structure and ground state.", "In a crystal of molecules, the gap in r²SCAN+rVV10 was typically 35 to 45% narrower than by G₀W₀ in our tests."], "values": {"electron_mass_mₑ": 3.0, "electron_masses_by_direction_mₑ": {"along b": 1.6, "along a": 2.7, "normal to the ab plane": "over 50"}, "electron_density_of_states_mass_mₑ": 3.5, "effective_density_of_conduction_states_at_300_K_per_cm3": 1.7e+20, "conduction_bottom_at": "zone-boundary point k = (0.5, 0, −0.5)", "distance_to_the_next_conduction_band_eV": 0.12, "hole_mass_mₑ": 2.2, "hole_masses_by_direction_mₑ": {"along b": 0.75, "at 27° from [101]": "over 50", "at 17° from [10−1]": "over 50"}, "hole_density_of_states_mass_mₑ": 6.6, "effective_density_of_valence_states_at_300_K_per_cm3": 4.3e+20, "valence_top_at": "zone-boundary point k = (0.5, 0, 0)", "distance_to_the_next_valence_band_eV": 0.02}, "structure": {"cell": {"a": 5.302, "b": 6.157, "c": 12.225, "beta": 103.23}, "sites": [["C", "2a", -0.0024, -0.0005, 0.3417], ["C", "2a", 0.0925, 0.8004, 0.385], ["C", "2a", 0.1045, 0.0964, 0.2602], ["C", "2a", 0.2917, 0.7052, 0.3453], ["C", "2a", 0.3018, 1, 0.2195], ["C", "2a", 0.3957, 0.8001, 0.2625], ["H", "2a", 0.0142, 0.7209, 0.4487], ["H", "2a", 0.1558, 0.5814, 0.6294], ["H", "2a", 0.18, 0.2056, 0.948], ["H", "2a", 0.2501, 0.5843, 0.9937], ["H", "2a", 0.3864, 0.0829, 0.1584], ["H", "2a", 0.4492, 0.2202, 0.7658], ["P", "2a", 0.0813, 0.8719, 0.9016], ["O", "2a", 0.0145, 0.3028, 0.2256], ["O", "2a", 0.1325, 0.3752, 0.0363], ["O", "2a", 0.1991, 0.0963, 0.8888], ["O", "2a", 0.3051, 0.7161, 0.9563], ["O", "2a", 0.3057, 0.4151, 0.4658], ["O", "2a", 0.419, 0.921, 0.6403], ["N", "2a", 0.4003, 0.5002, 0.3937]], "relaxed_in": "r²SCAN+rVV10", "starting_structure": "a measured one from the Crystallography Open Database"}, "ground_state": {"method": "r²SCAN+rVV10", "program": "dft", "energy_above_hull_meV_per_atom": 345, "magnetic_order": "none"}, "notes_on_the_results": {"notes": ["The conduction band comes within 0.02 eV of its bottom at the zone-boundary point k = (0.5, 0, 0) too.", "Electrons, whose edge lies at the zone-boundary point k = (0.5, 0, −0.5): 1.61 mₑ along b, 2.66 along a and 1300 normal to the ab plane, with a harmonic mean of 3.01. Their band comes within 0.02 eV of that edge at the zone-boundary point k = (0.5, 0, 0), where the gap counts as direct. Their density-of-states mass, with all bands and valleys, is 3.51 mₑ. At the edge's own wavevector, the next band lies 0.19 eV higher. Among the states within 0.1 eV of the edge, that vertical distance falls to about 0.12 eV.", "Holes, whose edge lies at the zone-boundary point k = (0.5, 0, 0): 0.75 mₑ along b, 85 at 27° from [101] and 150 at 17° from [10−1], with a harmonic mean of 2.22. Their density-of-states mass, with all bands and valleys, is 6.60 mₑ. At the edge's own wavevector, the next band lies 0.06 eV lower. Among the states within 0.1 eV of the edge, that vertical distance falls to about 0.02 eV."]}, "run_times": {"this_property": ["r²SCAN+rVV10 single point with band energies, 5 runs (40 atoms, 24 k-points): from 14 s (bands at 46 k-points) to 49 s (bands at 209 k-points) on 16 vCPUs, summing to 2.9 min.", "BoltzTraP2, band interpolation and Boltzmann transport (40 atoms, 6 bands, 477 irreducible k-points): 5 s on 4 vCPUs (AMD EPYC).", "Together these used 47 vCPU-minutes."]}}